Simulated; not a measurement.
{"molecule": "Ni(N2)", "what": "The cross section and rate for the ionisation of (dinitrogen)nickel by electrons, with its polarisability, in the gas", "formula": "N2Ni", "ligands": {"N2": "dinitrogen"}, "about": "Each species is calculated as one molecule in vacuum, in its lowest form found. Molecules are chosen to fill series, and some have never been made.", "series": ["The ions of M(N2), in the gas", "The ions of NiL (L neutral), in the gas", "The ions of Ni(CO)ₙ(N2), in the gas"], "method": {"structure": "The lowest form found of the neutral, a singlet, from starts that the learned potential OrbMol-v2 proposed. It was relaxed in ωB97X-D3(BJ), in PySCF.", "cross_section": "The binary-encounter-Bethe (BEB) model of Kim and Rudd (Phys. Rev. A 50, 3954), a formula with no fitted constant, on the binding and kinetic energies of Hartree–Fock orbitals from PySCF 2.15.1. Those are in def2-TZVP. The level with the largest share (77%) of the orbital that ωB97X-D3(BJ)'s ion lacks is moved to ωB97M-V's vertical ionisation energy, as is any that lies above that, and the others keep Hartree–Fock's energies, which are often too deep. The rates depend strongly on those levels, so they're rougher than the peak. It's the total over all the ions that a collision gives, but leaves out excitation followed by autoionisation. Orbitals of like energies are listed together. Atoms beyond Ne have that basis uncontracted, and SBKJC core potentials, after Huo and Kim (Chem. Phys. Lett. 319, 576). Ionisation from those cores is left out.", "on_G₀W₀'s_levels": "The same sum, on ωB97X-D3(BJ)'s orbitals in that basis, with their binding energies from PySCF's G₀W₀ (density-fitted, by analytic continuation), and with no level moved. Each estimates a band of the photoelectron spectrum, without spin–orbit coupling, though beyond about 20 eV a real band often breaks up into satellites. Levels that DFT puts deeper than 40 eV only keep DFT's energies, and are marked so. A level's make-up is Löwdin's, in the free atoms' orbitals.", "dipole_and_polarisability": "ωB97M-V without its VV10 term, in PySCF, with all electrons in x2c-TZVPPall and diffuse functions. The polarisability is the electronic part alone, from the dipole in small static fields."}, "checks_against_measurements": ["On 1 measured peak cross section of a transition metal's compound, BEB on Hartree–Fock's levels is off by 0.30 Å² (2.0%), but that is too few to judge. BEB on G₀W₀'s levels is off by 9.7%.", "The rates, and the cross sections away from the peak, aren't checked.", "On 23 measured first photoelectron bands of transition metals' compounds (mostly closed shells), G₀W₀ is off by a mean of 0.25 eV (2.6%) and at most 0.7 eV, which passes the limit of 5% that was set beforehand. Their deeper levels aren't checked.", "On 16 measured polarisabilities (of hydrides, halides, three metallocenes and OsO4), ωB97M-V is off by a mean of 0.31 Å³ (3.6%), which passes the limit of 6% that was set beforehand, as do its trends. It had no case like this one, so this counts as unchecked."], "doubts": ["Some of these results are doubtful; see the notes after them."], "vertical_ionisation_energy_eV": {"ωB97M-V": 6.91, "PBE0-D3(BJ)": 7.05, "r²SCAN-D4": 7.67, "B2GP-PLYP-D3(BJ)": 8.15, "CCSD(T)": 7.45}, "Hartree–Fock_orbitals_[binding_eV,kinetic_eV,electrons]": [[6.5, 63.4, 2, "moved to the ionisation energy"], [13.6, 234.3, 4], [15.0, 220.1, 4], [18.8, 58.4, 4], [19.7, 58.6, 2], [24.6, 64.9, 2], [41.7, 69.3, 2], [86.7, 125.9, 6], [132.7, 66.4, 2], [428.7, 602.1, 4]], "BEB_cross_section_Å²": {"8 eV": 0.21, "10 eV": 0.599, "12 eV": 0.934, "15 eV": 1.37, "20 eV": 2.15, "30 eV": 3.67, "50 eV": 5.22, "70 eV": 5.78, "100 eV": 5.96, "200 eV": 5.36, "500 eV": 3.61, "1000 eV": 2.34}, "its_peak": {"eV": 100, "Å²": 5.96}, "BEB_rate_coefficient_for_Maxwellian_electrons_m³_per_s": {"kT = 2 eV": {"value": 6e-16, "with_the_methods'_highest_and_lowest_ionisation_energies": [2.6e-16, 6e-16]}, "kT = 3 eV": {"value": 2.7e-15, "with_the_methods'_highest_and_lowest_ionisation_energies": [1.4e-15, 2.7e-15]}, "kT = 5 eV": {"value": 1.1e-14, "with_the_methods'_highest_and_lowest_ionisation_energies": [7.2e-15, 1.1e-14]}, "kT = 10 eV": {"value": 4.2e-14, "with_the_methods'_highest_and_lowest_ionisation_energies": [3.3e-14, 4.2e-14]}}, "on_G₀W₀'s_levels": {"G₀W₀_levels_[binding_eV,kinetic_eV,electrons,make-up]": [[6.9, 162.6, 2, "70% Ni 3d, 28% Ni 4s"], [7.0, 223.7, 4, "99% Ni 3d"], [7.4, 204.1, 4, "89% Ni 3d"], [15.4, 59.7, 2, "59% N 2p, 32% N 2s"], [16.0, 48.7, 4, "95% N 2p"], [19.7, 67.4, 2, "46% N 2s, 44% N 2p"], [34.0, 70.2, 2, "69% N 2s, 28% N 2p"], [71.2, 124.7, 6, "100% Ni 3p", "DFT's"], [112.0, 65.7, 2, "99% Ni 3s", "DFT's"], [394.8, 601.3, 4, "100% N 1s", "DFT's"]], "BEB_cross_section_Å²": {"8 eV": 0.278, "10 eV": 0.955, "12 eV": 1.57, "15 eV": 2.33, "20 eV": 3.71, "30 eV": 5.83, "50 eV": 7.89, "70 eV": 8.65, "100 eV": 8.96, "200 eV": 8.17, "500 eV": 5.6, "1000 eV": 3.65}, "its_peak": {"eV": 102, "Å²": 8.96}, "BEB_rate_coefficient_for_Maxwellian_electrons_m³_per_s": {"kT = 2 eV": 9.5e-16, "kT = 3 eV": 4.4e-15, "kT = 5 eV": 1.8e-14, "kT = 10 eV": 6.8e-14}, "agreement": "Its first level, at 6.91 eV, is within 1% of ωB97M-V's vertical ionisation energy. Its peak is 50% above that on Hartree–Fock's levels, and its rate at kT = 3 eV is 64% above theirs."}, "in_ωB97M-V": {"dipole_moment_D": 2.01, "mean_polarisability_Å³": 7.69}, "atoms_in_ωB97X-D3(BJ)_Å": "Ni 0.000 0.000 0.000; N -0.953 -1.395 -0.301; N -1.567 -2.292 -0.496", "notes_on_the_results": {"doubts": ["ωB97M-V is 0.55 eV from CCSD(T) for the vertical ionisation energy, so the main value is unsure.", "CCSD(T) is unsure, since its triples move it by 1.00 eV for the vertical ionisation energy."]}, "run_times": ["ωB97X-D3(BJ) relaxations of a neutral species, with its vibrations, and its single points in four functionals and with spin–orbit coupling, and its ions at that structure, its Hartree–Fock orbitals and its dipole in small fields, in PySCF (3 atoms): 566 s on 4 vCPUs (AMD EPYC).", "a repeat of a neutral's Hartree–Fock orbitals, in PySCF (3 atoms): 6 s on 16 vCPUs (AMD EPYC).", "ωB97X-D3(BJ) single points of a neutral and its cation, with the neutral's Hartree–Fock orbitals and G0W0 levels, in PySCF (3 atoms): 29 s on 4 vCPUs (Intel Xeon)."]}